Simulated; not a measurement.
{"formula": "TlLa5Te4", "space_group": "I4/m", "property": "optical response and colour of a metal", "method": {"name": "r²SCAN+rVV10", "program": "dft", "known_error": "In our tests on 21 metals, its reflectance near 633 nm missed the measured one by 4 percentage points in the median, but by 19 to 28 in copper, TiN and AuAl₂, and in an earlier test by 38 in VN."}, "notes": ["The spectrum is that of independent particles, without local fields or spin–orbit coupling. The free electrons' damping isn't calculated, but taken as 0.1 eV. The transitions between bands are smeared by 0.1 eV, and their lifetimes, which would smooth peaks and dips, are left out.", "A reflectance is a flat surface's at normal incidence, and the colour is that of its mirror reflection in daylight. They and ε are means over polarisations. The film is free-standing and has that mean ε, and the sunlight is AM1.5G. The sphere is far smaller than the wavelength, and a value for a range is a mean over photon energy. The dip is the lowest clear local minimum from 390 to 750 nm, and its place is only rough.", "r²SCAN+rVV10 misplaces the f levels of La, so the transitions from or to them are unreliable.", "The lowest plasmon is taken as the first energy at which ε₁ rises through zero with an ε₂ under 2, or under 5 if that zero is sharp. The strongest peak of energy loss can lie far higher. Over 8 eV ε₁ often grazes zero, so the plasmon can be many eV wide, and another zero could have counted. Its energy hasn't been tested against measurement."], "values": {"unscreened_plasma_energy_of_free_electrons_eV": 2.87, "least_unscreened_plasma_energy_over_polarisations_eV": 2.7, "polarisation_of_plasmon_and_onset": "along c", "lowest_plasmon_eV": 10.52, "interband_onset_eV": null, "reflectance_percent": {"450 nm": 21, "550 nm": 32, "633 nm": 37, "650 nm": 38}, "permittivity_at_633_nm": {"ε1": 0.73, "ε2": 8.3}, "dip_in_reflectance": {"wavelength_nm": 480, "reflectance_percent": 19}, "interband_ε2": {"0.5 eV": 24, "0.75 eV": 15, "1 eV": 17, "1.25 eV": 13, "1.5 eV": 11, "2 eV": 7.9, "3 eV": 4.3, "5 eV": 7.5}, "colour_CIELAB": {"L*": 63, "a*": 4, "b*": 17, "C*": 17}, "sunlight_absorbed_by_an_opaque_piece_percent": 60, "daylight_through_a_10_nm_film_percent": 55, "width_of_hyperbolic_range_eV": 0.0, "absorption_of_a_small_sphere_in_water_um2_per_um3": {"400 to 700 nm": 20, "700 to 1350 nm": 11}, "mean_interband_ε2_from_800_to_2500_nm": 15}, "structure": {"cell": {"a": 10.266, "c": 6.476}, "sites": [["Tl", "2a", 0, 0, 0], ["La", "2b", 0, 0, 0.5], ["La", "8h", 0.099, 0.2953, 0], ["Te", "8h", 0.1985, 0.5983, 0]], "relaxed_in": "r²SCAN+rVV10", "starting_structure": "a calculated one from the Alexandria database"}, "ground_state": {"method": "r²SCAN+rVV10", "program": "dft", "energy_above_hull_meV_per_atom": 0, "magnetic_order": "none"}, "notes_on_the_results": {"notes": ["The free electrons' plasma energy is 2.87 eV (2.7 across c and 3.2 along c). The plasmon is given for light polarised along c, where the crystal conducts best. That polarisation's ε₁ first rises through zero at 0.75 eV, but with an ε₂ of 14 that is too damped to count as a plasmon. The lowest zero that is sharp, or has little loss, is the plasmon at 10.52 eV.", "Up to 8 eV, the mean ε₂ of the transitions between bands has a local peak of 9.2 at 4.6 eV. For light polarised along c, the ε₂ of the transitions between bands is already over 1 at 0.3 eV, the lowest energy that is looked at, so no onset is given. A clear window, in which it stays under 1 just above the plasmon, is looked for only where the plasmon lies under 5 eV.", "At 633 nm, by axis, ε is 1.2 + 8.1i across c and −0.16 + 8.7i along c. Depending on the polarisation, it reflects 36% across c and 40% along c, a contrast of 4 points.", "Between 0.5 and 5 eV, a small sphere of it in water absorbs with its most prominent peak at 2.32 eV, where its cross-section for each volume is 28 μm² per μm³ and ε is −0.21 + 4.8i for the polarisation that absorbs most. By 5 eV that cross-section has risen further, to 48. The sphere's plasmon needs ε₁ near −3.5 and a small ε₂.", "From 1.92 eV to 2.34 eV, ε₁ is negative for one polarisation and positive for another, and that is the widest of several such stretches. But to count as hyperbolic it has to be larger in size than ε₂ in both, and no such range is 0.05 eV wide. Within that stretch it comes nearest at 2.24 eV, where ε is 1.3 + 6.6i across c and −0.52 + 5.9i along c."]}, "run_times": {"this_property": ["r²SCAN+rVV10 single point with independent-particle optics (10 atoms, 180 k-points, 90-point k-mesh for the optics, 220 bands, k·p interpolation between the k-points): 2.5 min on 4 vCPUs (Intel Xeon)."]}}